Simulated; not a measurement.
{"formula": "CH5B9Br5Cs", "space_group": "P4/nmm", "property": "lattice thermal conductivity", "of": {"temperature_K": 300}, "method": {"name": "the phonons' Boltzmann equation with three-phonon, four-phonon and isotope scattering, and wave-like tunnelling between branches, on forces from r²SCAN+rVV10", "program": "The DFT code, phono3py 4.13 and FourPhonon 1.3, with our own scripts for the force constants", "known_error": "Our test against measurement left out runs that failed such a check."}, "notes": ["An element's sites are numbered in the order in which the structure lists them.", "Wavevectors q are in the reciprocal axes of the conventional cell.", "The remaining notes are on the crystal's structure and ground state.", "The gap in r²SCAN+rVV10 is typically 20 to 30% too narrow, by our tests."], "caution": "Some of these results are doubtful; see the notes after them.", "values": {"conductivity_W_per_m_K": null}, "structure": {"origin_choice": 2, "cell": {"a": 8.376, "c": 10.393}, "sites": [["Cs", "2a", 0.75, 0.25, 0], ["B", "2c", 0.25, 0.25, 0.1943], ["B", "8i", 0.25, 0.0943, 0.4428], ["B", "8j", 0.1407, 0.1407, 0.2979], ["C", "2c", 0.25, 0.25, 0.5313], ["H", "2c", 0.25, 0.25, 0.6348], ["H", "8i", 0.25, 0.5356, 0.4875], ["Br", "2c", 0.25, 0.25, 0.0078], ["Br", "8j", 0.0134, 0.0134, 0.773]], "relaxed_in": "r²SCAN+rVV10", "starting_structure": "a measured one from the Crystallography Open Database"}, "ground_state": {"method": "r²SCAN+rVV10", "program": "dft", "energy_above_hull_meV_per_atom": 52, "magnetic_order": "none"}, "notes_on_the_results": {"notes": ["The conductivity isn't settled, since much of the heat would pass by tunnelling between modes, which this method overestimates in a crystal of weakly bound layers, chains or molecules.", "The solution itself came to 0.52 W/(m K), as a mean over directions. That and the figures below may be far off, and count as no values. The force constants were fitted to the forces in 34 randomly displaced supercells, with Born charges found by perturbation theory with r²SCAN.", "By direction, the solution came to 0.48 W/(m K) in the plane of a and b, and 0.60 along c. The lowest isn't settled, since much of it is tunnelling between modes, which this method overestimates across weakly bound layers or chains.", "The heat capacity is 1.31 MJ/(m³ K). In displacements as large as classical thermal motion's, the cubic forces are 16% of the harmonic ones. The strongest bonds set that figure, which says little of a loosely held atom. Over all the modes, most of which carry little heat, the phonons' widths are on average 3.8% of their frequencies, and would be 2.5% without four-phonon scattering. Four-phonon collisions make 8% of the scattering of those that carry the heat.", "Half of the heat is carried by phonons below 19 cm⁻¹, and nine tenths below 73, in a spectrum that reaches 3253 and whose widest gap runs from 1167 to 2683. Half is carried by free paths of over 8.3 nm, in modes that hold 0.76% of the heat capacity. Half is carried by phonons that are faster than 1.3 km/s, and half by those that live longer than 6.5 ps. These medians follow whichever modes still carry the heat, so more scattering can raise them.", "By frequency, in steps of 50 cm⁻¹ from zero, the shares of the heat are 86, 5, 1, 0, 2 and 5%, with 1% above 300. By branch, counted from the lowest at each wavevector, the first 6 carry 30, 20, 20, 3, 6 and 1%, and the other 120 together 21%.", "These are the 8 modes with the largest shares of the heat on this mesh of 125 wavevectors, each with its number of equivalent wavevectors, its frequency, speed and lifetime, and their joint share: branch 3 at q = (1/5, 0, 0), ×4, 18 cm⁻¹, 2.1 km/s, 18 ps, 12.5%; branch 1 at q = (1/5, 0, 0), ×4, 13 cm⁻¹, 1.5 km/s, 14 ps, 5.1%; branch 1 at q = (1/5, 0, 1/5), ×8, 10 cm⁻¹, 1.0 km/s, 17 ps, 4.3%; branch 2 at q = (1/5, 0, 1/5), ×8, 17 cm⁻¹, 1.5 km/s, 7.2 ps, 3.8%; branch 2 at q = (1/5, 1/5, 1/5), ×8, 17 cm⁻¹, 1.5 km/s, 7.4 ps, 3.6%; branch 2 at q = (1/5, 0, 0), ×4, 14 cm⁻¹, 1.6 km/s, 8.9 ps, 3.5%; branch 1 at q = (1/5, 0, 2/5), ×8, 17 cm⁻¹, 1.6 km/s, 7.5 ps, 3.5%; branch 3 at q = (0, 0, 1/5), ×2, 15 cm⁻¹, 2.2 km/s, 12 ps, 3.4%. The modes nearest Γ also stand for the longer waves that the mesh misses, so their shares, and those of the lowest frequencies, depend on the mesh.", "It would be 5% higher without four-phonon scattering, 7% higher with one isotope of each element, and 1% higher by relaxation times. Tunnelling between modes gives 55% of it, or 0.29 W/(m K), which is left out of the shares of the heat above. Our own correction for the longest sound waves, which phono3py's mesh samples poorly, gives 9% of the conductivity. In grains of 100 nm, whose walls scatter every phonon, it is 0.49 W/(m K), or 94% as much. That includes 0.29 W/(m K) of tunnelling, which was calculated again with the walls' scattering added to the modes' widths. Of the heat in those grains, tunnelling aside, half is carried below 21 cm⁻¹ and nine tenths below 87, and the lowest three branches carry 66%. Tunnelling isn't calculated again for the mean values without four-phonon scattering and with one isotope of each element, but is held at 0.29 W/(m K).", "By the fitted force constants, the lowest optical mode at Γ is 19 cm⁻¹, with 65% of its kinetic energy on Br (46% on Br2 and 19% on Br1) and 28% on Cs; and the lowest mode of the waves that double the cell, at R, is 18 cm⁻¹, with 63% of its kinetic energy on Br (46% on Br2 and 17% on Br1), 22% on Cs and 13% on B. Under 40 cm⁻¹ the fit can be off by tens of cm⁻¹, and can hide a weak instability. A mode can be low because its atoms are heavy, so these shares needn't show which atom is held most loosely.", "The widths and the four-phonon share may be too high, and the conductivity too low, since the crystal has stiff bonds, with phonons up to 3253 cm⁻¹, and where such bonds swing, as in a molecular ion, this method can overstate four-phonon scattering. Hydrogen's zero-point motion is large, and its effect on the force constants is left out. In our test, r²SCAN gave LiH 1.5 times its measured conductivity, and NaH 3 times a pressed pellet's.", "A separate calculation of its harmonic spectrum, by frozen waves, found no imaginary mode at its own wavevectors."]}, "run_times": {"this_property": ["Drawing of randomly displaced supercells: 3 s on 4 vCPUs (AMD EPYC).", "r²SCAN+rVV10 single point, 38 runs: from 6 s (126 atoms, 1 k-point) to 40 s (210 atoms, 4 k-points) on 16 vCPUs (AMD EPYC), summing to 11 min.", "r²SCAN DFPT permittivity and Born charges with their ground state (42 atoms, 3×3×3 k-mesh, further k-points of its own for the field's response): 16 s on 16 vCPUs (AMD EPYC).", "phono3py and FourPhonon, phonon Boltzmann transport with three-phonon scattering and randomly sampled four-phonon processes, after a fit of force constants to given forces (42 atoms, 125 three-phonon q-points): 5.3 min on 16 vCPUs (AMD EPYC).", "Together these used 4.4 vCPU-hours."]}}